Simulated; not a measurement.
{"formula": "Ca2RuSbO6", "space_group": "P2_1/c", "property": "magnetic ground state among collinear orders", "method": {"name": "r²SCAN", "program": "dft", "known_error": "On insulators without a U in our tests, it told rightly whether a magnet has a net moment or is an antiferromagnet in 124 of 135, missed measured ordered moments by 0.4 μB on average, and gave an order to 9 of 22 that really have none. Its competing phases and elements may have used any of our builds. Put on one zero, their energies agreed within 0.13 meV per atom in nine of ten, but about one magnetic run in fifty ended in another state."}, "notes": ["The moments are spins alone, and a site's is that within a sphere whose radius is about 0.4 of its atom's shortest bond. That holds only a third to three quarters of a 4d or 5d ion's spin.", "A label such as O2 counts that element's sites, in the structure's order.", "The values with spin–orbit coupling rest on a further run, with no atom moved and the spins started along c. All the others leave it out.", "The magnetic orders were compared without spin–orbit coupling, which is strong on Ru, and can change which is lowest."], "caution": "Some of these results are doubtful; see the notes after them.", "structure": {"cell": {"a": 5.408, "b": 5.673, "c": 9.338, "beta": 124.3}, "sites": [["Ca", "4e", 0.232, 0.0574, 0.7503], ["Ru", "2a", 0, 0, 0], ["Sb", "2d", 0.5, 0, 0.5], ["O", "4e", 0.152, 0.1901, 0.4503], ["O", "4e", 0.2553, 0.706, 0.4474], ["O", "4e", 0.3544, 0.0382, 0.2516]], "relaxed_in": "r²SCAN", "starting_structure": "a calculated one from the Alexandria database"}, "values": {"magnetic_order": "antiferromagnetic", "kind_of_order_is_decided_in_this_method": true, "net_moment_μB_per_formula_unit": 0.0, "site_moments_μB": {"Ru": [0.62, -0.62], "O2": [0.04, -0.04], "O3": [0.04, -0.04]}, "with_spin_orbit": {"sizes_of_spin_moments_μB": {"Ru": 0.62}}, "without_it_on_the_same_k_points": {"sizes_of_spin_moments_μB": {"Ru": 0.63}}, "list_of_orders": [{"order": "the ground state's order (spins opposed in all of the Ru–Ru pairs at 5.41 Å, none at 5.46 Å and none at 5.67 Å)", "energy_meV_per_magnetic_atom": -4.3}, {"order": "spins opposed in none of the Ru–Ru pairs at 5.41 Å, all at 5.46 Å and none at 5.67 Å", "energy_meV_per_magnetic_atom": -3.3}, {"order": "spins opposed in none of the Ru–Ru pairs at 5.41 Å, half at 5.46 Å and all at 5.67 Å", "energy_meV_per_magnetic_atom": -2.2}, {"order": "spins opposed in all of the Ru–Ru pairs at 5.41 Å, half at 5.46 Å and none at 5.67 Å", "energy_meV_per_magnetic_atom": -2.0}, {"order": "parallel spins", "energy_meV_per_magnetic_atom": 0}]}, "ground_state": {"method": "r²SCAN", "program": "dft", "energy_above_hull_meV_per_atom": 62}, "notes_on_the_results": {"notes": ["By their coarse meshes of k-points, the list's energies can be several meV off.", "Spins are opposed in all of the Ru–Ru pairs at 5.41 Å and in none at 5.46 Å. The spins form alternating (100) layers, 4.5 Å apart.", "This is the lowest state found from nine collinear starts. The list's distances and energies, per Ru, are from rougher runs with fewer k-points, on the structure relaxed from parallel spins. With the full k-points, and relaxed only where that promised a gain, this state lies 4.3 meV per Ru below parallel spins. Relaxing this order promised next to no gain, so its structure is the one to which the parallel start relaxed. The list leaves out further states, from −1.9 up.", "Without a U, the gap in r²SCAN of a compound with moments on an open d shell can be several times too narrow."]}}